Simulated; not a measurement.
{"formula": "K2SO4", "space_group": "Pnma", "property": "relaxed structure and ground state", "method": {"name": "AM05", "program": "VASP 6.6.1", "in_general": "The crystal is relaxed with density functional theory in VASP, a plane-wave PAW code, using AM05, a GGA functional, with spin. DFT starts from a learned potential's guess (PET-MAD or PET-OMat) where that lies near the starting structure, and from the starting structure too where the guess goes far. A few collinear magnetic orders are tried wherever a moment survives, and the relaxation keeps the starting symmetry unless such an order lowers it. All this is at 0 K, for perfectly ordered crystals, without zero-point energy, spin–orbit coupling, a Hubbard U or long-range dispersion forces. VASP gives the energies, forces and stresses, and our own optimiser moves the atoms and the cell, with the stress corrected for the finite cutoff."}, "values": {"volume_Å3_per_atom": 16.03, "density_g_per_cm3": 2.58, "band_gap_eV": 5.4, "least_direct_gap_eV": 5.4, "magnetic_order": "none"}, "structure": {"cell": {"a": 7.545, "b": 5.832, "c": 10.199}, "sites": [["K", "4c", 0.0062, 0.25, 0.2014], ["K", "4c", 0.3273, 0.25, 0.9151], ["S", "4c", 0.2699, 0.25, 0.5807], ["O", "4c", 0.1987, 0.25, 0.4436], ["O", "4c", 0.4664, 0.25, 0.579], ["O", "8d", 0.2038, 0.0409, 0.6497]], "relaxed_in": "AM05", "starting_structure": "a measured one from the Crystallography Open Database", "before_relaxation": {"space_group": "Pnma", "cell": {"a": 7.478, "b": 5.77, "c": 10.071}, "sites": [["K", "4c", 0.0109, 0.25, 0.2045], ["K", "4c", 0.326, 0.25, 0.9106], ["S", "4c", 0.267, 0.25, 0.5801], ["O", "4c", 0.2024, 0.25, 0.4415], ["O", "4c", 0.4632, 0.25, 0.5838], ["O", "8d", 0.1983, 0.0412, 0.6478]]}}, "measured": ["Measured at 296 K: a = 7.478 Å, b = 5.770 Å and c = 10.071 Å (Ojima et al., Acta Crystallographica B, 1995; COD 2101318). The relaxed volume is 3.3% larger. In the measured cell, the relaxed fractional coordinates put every atom within 0.06 Å of its measured place."], "notes_on_the_results": {"notes": ["Relaxed K₂SO₄: space group Pnma, 28 atoms in the primitive cell, 16.03 Å³ per atom, 2.58 g/cm³", "Neighbours: K1 has 9 O at 2.75 to 3.18 Å. K2 has 10 O at 2.72 to 3.16 Å [1 more O at 3.58 Å]. S has 4 O (1 at 1.48, 2 at 1.49 and 1 at 1.50 Å). O1 has 1 S at 1.50 Å and 5 K at 2.75 to 3.15 Å. O2 has 1 S at 1.48 Å and 4 K (1 at 2.72, 1 at 2.88 and 2 at 3.18 Å). O3 has 1 S at 1.49 Å and 5 K at 2.77 to 3.16 Å. The shortest K–S distance is 3.34 Å and K–K 3.79 Å.", "Elemental S couldn't be calculated in AM05, so there is no formation energy.", "Elemental O couldn't be calculated in AM05, so there is no formation energy.", "Magnetism: no moments survive from a start with parallel spins.", "Band gap (AM05): 5.40 eV, direct, at Γ."]}, "run_times": {"this_calculation": ["VASP, AM05 single point, 2 runs (28 atoms): 65 s (12 k-points, spin-polarised, light settings) and 77 s (48 k-points) on 32 vCPUs.", "The learned potential PET-OMat, finite-difference Hessian to precondition DFT's relaxation (28 atoms): 9 s on 4 vCPUs (Intel Xeon).", "VASP, AM05 relaxation (28 atoms, 12 k-points, 4 steps): 3.1 min on 32 vCPUs (AMD EPYC).", "VASP, AM05 single point with band energies (28 atoms, 24 k-points, bands at 61 k-points): 2.7 min on 32 vCPUs (Intel Xeon).", "Together these used 4.4 vCPU-hours."]}}